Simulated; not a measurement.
{"series": "Ions by the loss of OtBu from M(OH)(OtBu), in the gas", "what_changes": "the central atom, M", "about": "These values are gathered from the members' own records, and the series may have further members that aren't given here. A pair of members is compared in the methods that have both. The methods disagree on it if two put it in opposite orders, each by more than any stated margin, and it's otherwise too close to tell if one is within that margin. Signs are counted likewise. A percentage is null where the mean size is within the margin. Agreement between methods doesn't show that they're right.", "quantities": [{"quantity": "the threshold at 0 K of dissociative attachment, with the electron on what is lost, in eV", "methods_and_checks": ["A threshold is the least energy that an electron has to bring for the parts at rest, with no barrier or resonance calculated, and a negative one means that the step gives out energy. Single points in PySCF, in a triple-zeta basis with diffuse functions (quadruple zeta for CCSD(T)), on ωB97X-D3(BJ) structures, with a shared spin–orbit shift and, unless the value is vertical, zero-point energy. A member may never have been made. Each ion has the lowest form that any start reached. Other isomers weren't searched for, and may lie lower. Thresholds of attachment aren't checked against measurements."], "members": [{"member": "e⁻ + Mg(OH)(OtBu) → Mg(OH) + OtBu⁻", "ωB97M-V": 2.39, "PBE0-D3(BJ)": 2.2, "r²SCAN-D4": 2.16, "B2GP-PLYP-D3(BJ)": 2.34, "CCSD(T)": 2.4}, {"member": "e⁻ + Si(OH)(OtBu) → Si(OH) + OtBu⁻", "ωB97M-V": 3.12, "PBE0-D3(BJ)": 2.97, "r²SCAN-D4": 2.91, "B2GP-PLYP-D3(BJ)": 3.06, "CCSD(T)": 3.04}, {"member": "e⁻ + Ge(OH)(OtBu) → Ge(OH) + OtBu⁻", "ωB97M-V": 2.23, "PBE0-D3(BJ)": 2.21, "r²SCAN-D4": 2.18, "B2GP-PLYP-D3(BJ)": 2.31, "CCSD(T)": 2.26}, {"member": "e⁻ + S(OH)(OtBu) → S(OH) + OtBu⁻", "ωB97M-V": 1.05, "PBE0-D3(BJ)": 1.03, "r²SCAN-D4": 0.93, "B2GP-PLYP-D3(BJ)": 0.96, "CCSD(T)": 0.98}, {"member": "e⁻ + Se(OH)(OtBu) → Se(OH) + OtBu⁻", "ωB97M-V": 0.69, "PBE0-D3(BJ)": 0.73, "r²SCAN-D4": 0.66, "B2GP-PLYP-D3(BJ)": 0.71, "CCSD(T)": 0.72}, {"member": "e⁻ + Te(OH)(OtBu) → Te(OH) + OtBu⁻", "ωB97M-V": 0.64, "PBE0-D3(BJ)": 0.68, "r²SCAN-D4": 0.6, "B2GP-PLYP-D3(BJ)": 0.68, "CCSD(T)": 0.68}], "agreement": {"margin": 0.05, "all methods": {"on_each_member's_sign": {"agree": 6, "disagree": 0}, "on_each_pair's_order": {"agree": 13, "disagree": 0, "too_close_to_tell": 2}}, "PBE0-D3(BJ) against ωB97M-V": {"on_each_member's_sign": {"agree": 6, "disagree": 0}, "on_each_pair's_order": {"agree": 13, "disagree": 0, "too_close_to_tell": 2}, "mean_difference": -0.05, "mean_absolute_difference_as_percent_of_the_mean_size": 4.5, "mean_absolute_difference_in_changes_between_members_as_percent_of_their_mean_size": 9.2}, "r²SCAN-D4 against ωB97M-V": {"on_each_member's_sign": {"agree": 6, "disagree": 0}, "on_each_pair's_order": {"agree": 13, "disagree": 0, "too_close_to_tell": 2}, "mean_difference": -0.113, "mean_absolute_difference_as_percent_of_the_mean_size": 6.7, "mean_absolute_difference_in_changes_between_members_as_percent_of_their_mean_size": 8.5}, "B2GP-PLYP-D3(BJ) against ωB97M-V": {"on_each_member's_sign": {"agree": 6, "disagree": 0}, "on_each_pair's_order": {"agree": 13, "disagree": 0, "too_close_to_tell": 2}, "mean_difference": -0.01, "mean_absolute_difference_as_percent_of_the_mean_size": 3.4, "mean_absolute_difference_in_changes_between_members_as_percent_of_their_mean_size": 6.5}, "CCSD(T) against ωB97M-V": {"on_each_member's_sign": {"agree": 6, "disagree": 0}, "on_each_pair's_order": {"agree": 14, "disagree": 0, "too_close_to_tell": 1}, "mean_difference": -0.00667, "mean_absolute_difference_as_percent_of_the_mean_size": 2.6, "mean_absolute_difference_in_changes_between_members_as_percent_of_their_mean_size": 4.9}}}, {"quantity": "the threshold at 0 K of dissociative ionisation, in eV", "methods_and_checks": ["A threshold is the least energy that an electron has to bring for the parts at rest, with no barrier or resonance calculated, and a negative one means that the step gives out energy. Single points in PySCF, in a triple-zeta basis with diffuse functions (quadruple zeta for CCSD(T)), on ωB97X-D3(BJ) structures, with a shared spin–orbit shift and, unless the value is vertical, zero-point energy. A member may never have been made. Each ion has the lowest form that any start reached. Other isomers weren't searched for, and may lie lower. The check that follows covers only the members that are marked as within it. On 16 measured thresholds of dissociative ionisation (of halomethanes, three hydrides and three carbonyls), ωB97M-V is off by a mean of 0.25 eV (2.1%), which passes the limit of 3% that was set beforehand, as do its trends."], "members": [{"member": "e⁻ + Mg(OH)(OtBu) → Mg(OH)⁺ + OtBu + 2 e⁻", "ωB97M-V": 11.49, "PBE0-D3(BJ)": 11.4, "r²SCAN-D4": 11.35, "B2GP-PLYP-D3(BJ)": 11.63, "CCSD(T)": 11.67}, {"member": "e⁻ + Si(OH)(OtBu) → Si(OH)⁺ + OtBu + 2 e⁻", "ωB97M-V": 11.32, "PBE0-D3(BJ)": 11.41, "r²SCAN-D4": 11.43, "B2GP-PLYP-D3(BJ)": 11.48, "CCSD(T)": 11.56}, {"member": "e⁻ + Ge(OH)(OtBu) → Ge(OH)⁺ + OtBu + 2 e⁻", "ωB97M-V": 10.78, "PBE0-D3(BJ)": 10.79, "r²SCAN-D4": 10.86, "B2GP-PLYP-D3(BJ)": 10.95, "CCSD(T)": 11.02}, {"member": "e⁻ + S(OH)(OtBu) → S(OH)⁺ + OtBu + 2 e⁻", "ωB97M-V": 12.26, "PBE0-D3(BJ)": 12.06, "r²SCAN-D4": 11.95, "B2GP-PLYP-D3(BJ)": 12.14, "CCSD(T)": 12.31}, {"member": "e⁻ + Se(OH)(OtBu) → Se(OH)⁺ + OtBu + 2 e⁻", "ωB97M-V": 11.6, "PBE0-D3(BJ)": 11.49, "r²SCAN-D4": 11.45, "B2GP-PLYP-D3(BJ)": 11.61, "CCSD(T)": 11.75}, {"member": "e⁻ + Te(OH)(OtBu) → Te(OH)⁺ + OtBu + 2 e⁻", "ωB97M-V": 11.03, "PBE0-D3(BJ)": 10.92, "r²SCAN-D4": 10.85, "B2GP-PLYP-D3(BJ)": 11.05, "CCSD(T)": 11.14}], "agreement": {"margin": 0.05, "all methods": {"on_each_member's_sign": {"agree": 6, "disagree": 0}, "on_each_pair's_order": {"agree": 11, "disagree": 1, "too_close_to_tell": 3}}, "PBE0-D3(BJ) against ωB97M-V": {"on_each_member's_sign": {"agree": 6, "disagree": 0}, "on_each_pair's_order": {"agree": 14, "disagree": 0, "too_close_to_tell": 1}, "mean_difference": -0.0683, "mean_absolute_difference_as_percent_of_the_mean_size": 0.9, "mean_absolute_difference_in_changes_between_members_as_percent_of_their_mean_size": 19.7}, "r²SCAN-D4 against ωB97M-V": {"on_each_member's_sign": {"agree": 6, "disagree": 0}, "on_each_pair's_order": {"agree": 12, "disagree": 1, "too_close_to_tell": 2}, "mean_difference": -0.0983, "mean_absolute_difference_as_percent_of_the_mean_size": 1.4, "mean_absolute_difference_in_changes_between_members_as_percent_of_their_mean_size": 31.1}, "B2GP-PLYP-D3(BJ) against ωB97M-V": {"on_each_member's_sign": {"agree": 6, "disagree": 0}, "on_each_pair's_order": {"agree": 14, "disagree": 0, "too_close_to_tell": 1}, "mean_difference": 0.0633, "mean_absolute_difference_as_percent_of_the_mean_size": 0.9, "mean_absolute_difference_in_changes_between_members_as_percent_of_their_mean_size": 21.8}, "CCSD(T) against ωB97M-V": {"on_each_member's_sign": {"agree": 6, "disagree": 0}, "on_each_pair's_order": {"agree": 15, "disagree": 0}, "mean_difference": 0.162, "mean_absolute_difference_as_percent_of_the_mean_size": 1.4, "mean_absolute_difference_in_changes_between_members_as_percent_of_their_mean_size": 14.8}}}, {"quantity": "the threshold at 0 K of dissociative attachment, with the electron on what remains, in eV", "methods_and_checks": ["A threshold is the least energy that an electron has to bring for the parts at rest, with no barrier or resonance calculated, and a negative one means that the step gives out energy. Single points in PySCF, in a triple-zeta basis with diffuse functions (quadruple zeta for CCSD(T)), on ωB97X-D3(BJ) structures, with a shared spin–orbit shift and, unless the value is vertical, zero-point energy. A member may never have been made. Each ion has the lowest form that any start reached. Other isomers weren't searched for, and may lie lower. Thresholds of attachment aren't checked against measurements."], "members": [{"member": "e⁻ + Mg(OH)(OtBu) → Mg(OH)⁻ + OtBu", "ωB97M-V": 2.97, "PBE0-D3(BJ)": 2.76, "r²SCAN-D4": 2.86, "B2GP-PLYP-D3(BJ)": 3.12, "CCSD(T)": 3.13}, {"member": "e⁻ + Si(OH)(OtBu) → Si(OH)⁻ + OtBu", "ωB97M-V": 4.58, "PBE0-D3(BJ)": 4.12, "r²SCAN-D4": 4.04, "B2GP-PLYP-D3(BJ)": 4.55, "CCSD(T)": 4.51}, {"member": "e⁻ + Ge(OH)(OtBu) → Ge(OH)⁻ + OtBu", "ωB97M-V": 3.48, "PBE0-D3(BJ)": 3.21, "r²SCAN-D4": 3.14, "B2GP-PLYP-D3(BJ)": 3.59, "CCSD(T)": 3.54}, {"member": "e⁻ + S(OH)(OtBu) → S(OH)⁻ + OtBu", "ωB97M-V": 1.25, "PBE0-D3(BJ)": 1.22, "r²SCAN-D4": 1.17, "B2GP-PLYP-D3(BJ)": 1.27, "CCSD(T)": 1.26}, {"member": "e⁻ + Se(OH)(OtBu) → Se(OH)⁻ + OtBu", "ωB97M-V": 0.76, "PBE0-D3(BJ)": 0.72, "r²SCAN-D4": 0.7, "B2GP-PLYP-D3(BJ)": 0.83, "CCSD(T)": 0.83}, {"member": "e⁻ + Te(OH)(OtBu) → Te(OH)⁻ + OtBu", "ωB97M-V": 0.64, "PBE0-D3(BJ)": 0.59, "r²SCAN-D4": 0.58, "B2GP-PLYP-D3(BJ)": 0.77, "CCSD(T)": 0.76}], "agreement": {"margin": 0.05, "all methods": {"on_each_member's_sign": {"agree": 6, "disagree": 0}, "on_each_pair's_order": {"agree": 15, "disagree": 0}}, "PBE0-D3(BJ) against ωB97M-V": {"on_each_member's_sign": {"agree": 6, "disagree": 0}, "on_each_pair's_order": {"agree": 15, "disagree": 0}, "mean_difference": -0.177, "mean_absolute_difference_as_percent_of_the_mean_size": 7.7, "mean_absolute_difference_in_changes_between_members_as_percent_of_their_mean_size": 10.1}, "r²SCAN-D4 against ωB97M-V": {"on_each_member's_sign": {"agree": 6, "disagree": 0}, "on_each_pair's_order": {"agree": 15, "disagree": 0}, "mean_difference": -0.198, "mean_absolute_difference_as_percent_of_the_mean_size": 8.7, "mean_absolute_difference_in_changes_between_members_as_percent_of_their_mean_size": 11.1}, "B2GP-PLYP-D3(BJ) against ωB97M-V": {"on_each_member's_sign": {"agree": 6, "disagree": 0}, "on_each_pair's_order": {"agree": 15, "disagree": 0}, "mean_difference": 0.075, "mean_absolute_difference_as_percent_of_the_mean_size": 3.7, "mean_absolute_difference_in_changes_between_members_as_percent_of_their_mean_size": 4.3}, "CCSD(T) against ωB97M-V": {"on_each_member's_sign": {"agree": 6, "disagree": 0}, "on_each_pair's_order": {"agree": 15, "disagree": 0}, "mean_difference": 0.0583, "mean_absolute_difference_as_percent_of_the_mean_size": 3.6, "mean_absolute_difference_in_changes_between_members_as_percent_of_their_mean_size": 5.0}}}]}